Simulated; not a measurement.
{"formula": "CaV2O6", "space_group": "C2/m", "property": "relaxed structure and ground state", "method": {"name": "vdW-DF-cx", "program": "VASP 6.6.1", "in_general": "The crystal is relaxed with density functional theory in VASP, a plane-wave PAW code, using vdW-DF-cx, a nonlocal van der Waals functional, with spin. DFT starts from a learned potential's guess (PET-MAD or PET-OMat) where that lies near the starting structure, and from the starting structure too where the guess goes far. A few collinear magnetic orders are tried wherever a moment survives, and the relaxation keeps the starting symmetry unless such an order lowers it. All this is at 0 K, for perfectly ordered crystals, without zero-point energy, spin–orbit coupling or a Hubbard U. VASP gives the energies, forces and stresses, and our own optimiser moves the atoms and the cell, with the stress corrected for the finite cutoff."}, "structure": {"cell": {"a": 9.968, "b": 3.637, "c": 7.126, "beta": 104.28}, "sites": [["Ca", "2a", 0, 0, 0], ["V", "4i", 0.2315, 0, 0.6695], ["O", "4i", 0.081, 0, 0.7216], ["O", "4i", 0.2513, 0, 0.398], ["O", "4i", 0.3558, 0, 0.8781]], "relaxed_in": "vdW-DF-cx", "starting_structure": "a calculated one from the Materials Project", "before_relaxation": {"space_group": "C2/m", "cell": {"a": 10.053, "b": 3.643, "c": 7.138, "beta": 104.05}, "sites": [["Ca", "2a", 0, 0, 0], ["V", "4i", 0.2327, 0, 0.6695], ["O", "4i", 0.0832, 0, 0.723], ["O", "4i", 0.2498, 0, 0.3978], ["O", "4i", 0.3567, 0, 0.8769]]}}, "values": {"volume_Å3_per_atom": 13.91, "density_g_per_cm3": 3.16, "formation_energy_eV_per_atom": -2.692, "band_gap_eV": 2.78, "least_direct_gap_eV": 2.78, "magnetic_order": "none"}, "notes_on_the_results": {"notes": ["Relaxed CaV₂O₆: space group C2/m, 9 atoms in the primitive cell, 13.91 Å³ per atom, 3.16 g/cm³", "Neighbours: Ca has 6 O (2 at 2.32 and 4 at 2.35 Å) [CaO₆ octahedron, angles 78 to 102°]. V has 5 O (2 at 1.63 to 1.68 and 3 at 1.90 to 1.99 Å, the nearest two 108° apart). O1 has 1 V at 1.63 Å and 1 Ca at 2.32 Å. O2 has 3 V (2 at 1.90 and 1 at 1.99 Å). O3 has 1 V at 1.68 Å and 2 Ca at 2.35 Å. The shortest V–V distance is 3.12 Å, Ca–V 3.59 Å and Ca–Ca 3.64 Å.", "DFT ends in this structure both from the starting structure and from a learned potential's guess.", "Formation energy: −2.692 eV per atom, from fcc Ca (space group Fm-3m), bcc V (space group Im-3m) and O₂ molecules.", "Magnetism: no moments survive from a start with parallel spins.", "Band gap (vdW-DF-cx): 2.78 eV, direct, at the zone-boundary point k = (1, 0, 0). Here k is in the reciprocal axes of the conventional cell."]}, "run_times": {"this_calculation": ["VASP, vdW-DF-cx single point, 3 runs (9 atoms): from 51 s (36 k-points, spin-polarised, light settings) to 76 s (192 k-points) on 16 vCPUs (AMD EPYC), summing to 3.1 min.", "The learned potential PET-OMat, finite-difference Hessian to precondition DFT's relaxation, 3 runs (9 atoms): 9 to 10 s each on 4 vCPUs, summing to 29 s.", "VASP, vdW-DF-cx relaxation, 3 runs (9 atoms): from 1.7 min (30 k-points, 4 steps) to 5.0 min (36 k-points, 9 steps) on 16 vCPUs, summing to 8.5 min.", "VASP, vdW-DF-cx single point with band energies (9 atoms, 100 k-points, bands at 166 k-points): 3.1 min on 16 vCPUs (AMD EPYC).", "Together these used 3.9 vCPU-hours."]}}